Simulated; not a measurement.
{"formula": "Ca2Pt2Cu", "space_group": "C2/c", "property": "electric field gradients and quadrupole couplings", "method": {"name": "r²SCAN", "program": "dft", "known_error": "These runs use's own PAW data, which differ from the ground state's."}, "notes": ["The gradients are for atoms at rest. Vzz is the tensor's principal value of largest size. A coupling is the size of eQVzz/h, for the isotope's tabulated quadrupole moment Q (Stone, IAEA, INDC(NDS)-0833, 2021).", "Spin–orbit coupling is left out, which can move the gradients at and beside Pt. In our tests it moved some heavy elements' by next to nothing, and Bi's in Bi₂Se₃ by over half.", "We haven't compared a gradient at Pt with measurement, so the known error doesn't cover it."], "caution": "Some of these results are doubtful; see the notes after them.", "values": {"sites": {"Ca": {"Vzz_1e21_V_per_m2": 3.0, "asymmetry": 0.6, "isotope": "43Ca", "quadrupole_coupling_size_MHz": 2.96, "highest_NQR_line_MHz": 0.61}, "Pt": {"Vzz_1e21_V_per_m2": -36.9, "asymmetry": 0.77, "Vzz_axis": "towards a neighbouring Pt"}, "Cu": {"Vzz_1e21_V_per_m2": -4.34, "asymmetry": 0.5, "isotope": "63Cu", "quadrupole_coupling_size_MHz": 23.1, "highest_NQR_line_MHz": 12.0}}}, "structure": {"cell": {"a": 9.64, "b": 5.5, "c": 7.905, "beta": 103.76}, "sites": [["Ca", "8f", 0.1512, 0.1359, 0.1528], ["Pt", "8f", 0.1284, 0.3676, 0.5045], ["Cu", "4e", 0, 0.6357, 0.25]], "relaxed_in": "r²SCAN", "starting_structure": "a calculated one from the Alexandria database"}, "ground_state": {"method": "r²SCAN", "program": "dft", "energy_above_hull_meV_per_atom": 27, "magnetic_order": "none"}, "notes_on_the_results": {"notes": ["By Löwdin's projections in the DFT code, Pt's d orbitals hold 9.20 electrons, and dxy + dx²−y² − (dxz + dyz)/2 − dz² is +0.11, with z along the axis of Vzz. These counts move charge from anions to cations, so they compare only between sites with like neighbours, and to about 0.03 electron. A positive imbalance makes Vzz more positive, but uneven p orbitals, which aren't counted, often outweigh it.", "The gradient at Pt is what is left of large parts that cancel.", "At Ca and Cu, a coarser mesh of k-points may change the gradient by up to a quarter, or by 0.04 × 10²¹ V/m² where it is small.", "The remaining notes are on the crystal's structure and ground state.", "The crystal lies 27 meV per atom above another structure of this formula, one from Alexandria in space group Immm."]}, "run_times": {"this_property": ["r²SCAN single point with electric field gradients (10 atoms, 2,025 k-points): 90 s on 16 vCPUs (Intel Xeon).", "r²SCAN single point with electric field gradients on a coarser k-mesh as a check (10 atoms, 1,008 k-points): 62 s on 4 vCPUs (Intel Xeon).", "r²SCAN single point (10 atoms, 450 k-points): 31 s on 16 vCPUs (Intel Xeon).", "Together these used 36 vCPU-minutes."]}}